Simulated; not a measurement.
{"formula": "Rh2GeSi", "space_group": "Pmn2_1", "property": "Bader charges", "method": {"name": "r²SCAN, with Bader's analysis of the density", "program": "our DFT code", "known_error": "In our tests on over 100 crystals, our DFT code's and VASP's mean charges of an element differed by 0.01 e in the median, and by about 0.3 e at most, in perchlorates, where our DFT code's match a calculation with all the electrons."}, "notes": ["Sites are numbered by element in the order of the structure's list, and are given only where an element's atoms differ by 0.05 e or more.", "A Bader charge is not an oxidation state: in a salt it's usually smaller, and in an alloy it also counts how the atoms share the space.", "Our own script averages the atoms' charges, and gives any maximum of the density on a bond between two like atoms of a non-metal or metalloid to those atoms.", "Electrons between the atoms, as in an electride, count as an atom's unless the density has a maximum there."], "structure": {"cell": {"a": 3.174, "b": 5.627, "c": 6.421}, "sites": [["Rh", "2a", 0, 0.24, 0], ["Rh", "2a", 0, 0.7543, 0.0956], ["Ge", "2a", 0, 0.5634, 0.7407], ["Si", "2a", 0, 0.0608, 0.3603]], "relaxed_in": "r²SCAN", "starting_structure": "a calculated one from the Open Quantum Materials Database"}, "values": {"mean_charges_e": {"Rh": -0.59, "Ge": 0.39, "Si": 0.79}, "charges_of_unlike_sites_e": {"Rh1": -0.55, "Rh2": -0.64}, "mean_basin_volumes_Å3": {"Rh": 16.5, "Ge": 13.2, "Si": 11.1}}, "ground_state": {"method": "r²SCAN", "program": "our DFT code", "energy_above_hull_meV_per_atom": 14, "magnetic_order": "none"}, "notes_on_the_results": {"notes": ["The remaining notes are on the crystal's structure and ground state.", "The crystal lies 14 meV per atom above another structure of this formula, one from OQMD in space group P2_1/c."]}, "run_times": {"this_property": ["Our DFT code, r²SCAN single point with Bader charges (8 atoms, 792 k-points): 90 s on 4 vCPUs (Intel Xeon)."]}}